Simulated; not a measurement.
{"material": "ZrO2 with Te on 3.12% of the cation sites, stress-free", "series": ["ZrO2 with 1 X on cation sites, in a cell of 32 formula units, stress-free: the element X changes", "Fluorite oxides with 1 Te on cation sites, in a cell of 32 formula units, stress-free: the host changes", "ZrO2 with n Te on cation sites, in a cell of 32 formula units, stress-free: the number n changes"], "method": "Plane-wave PAW DFT in our DFT code, with static nuclei, in a neutral periodic cell of 32 formula units, Zr31TeO64. Structures were searched with the learned potential PET-MAD, which also proposed the steps, and relaxed on r²SCAN+rVV10's forces at the k-point (¼, ¼, ¼). Values in r²SCAN, PBEsol and LDA are each relaxed again in that functional, on its own lattice, and HSE06's are single points on the r²SCAN+rVV10 structures. Energies, gaps and charges are taken on four k-points that include Γ, after a search for lower electronic states, which also tries spin in the main method, and in the others if the gap is narrow. A gap is between the last filled and the first empty level there, a defect's included. The smooth cutoff is centred at 570 eV, or 510 eV in HSE06. The cell's edges are free and its angles held, but for the monoclinic phase's own. The polar phase's long axis is a, its polar and spacer layers alternate along b, and its polar axis is c. Space groups are those of the pure oxides. Each phase was tested for a plateau by relaxing its atoms further, towards 0.001 eV/Å, and then its cell if they moved, and any fall of over 0.5 meV per formula unit was kept. The cations are in one fixed quasi-random arrangement. Coordinations are Hoppe's effective ones, with their weighted bond lengths. The search for the tetragonal phase leans against forms in which Hf and Zr lose their eighth bond, and of two searches for a sevenfold phase, one that keeps it whole is preferred to one that half collapses. Two cells' levels are lined up by the mean electrostatic potential at their O atoms. There is no vibrational, surface or interface energy.", "known_errors": ["The checks against measurements give mean differences, for r²SCAN+rVV10 unless another method is named. Our marks were set beforehand. A value's is in brackets, and changes between compositions or stresses have to be within 50% of their size, with 80% going the right way.", "The polar phase's lattice constants, against measured ones of HfO2 with Ce, Y or Zr and of ZrO2: 0.6% off on 16 values (mark 1%). This met our marks.", "The HSE06 gap, against a film of Hf0.5Zr0.5O2: 6% too high on 1 value (mark 10%). This met our marks.", "The tetragonal phase's energy over the monoclinic's at 0 K, against the heats of that change in hot HfO2 and ZrO2: 28% too high on 2 values (mark 30%); the change is 98% off. This missed our marks.", "Whether the dopants with which one lab found a high remanent polarisation (Y, La, Sr, Ba, Nd, Sm and Er) favour polar over monoclinic HfO2, at 6.25%, more than those with a low one (Al, Ga, In, Mg, Co and Ni): 42 of 42 pairs go the right way. This met our marks. The order within either group wasn't tested.", "Which way HfO2's phases move with more Y, Sr, Ba, Mg or Ce, against experiment: 5 of 6 go the right way. This met our marks. The wrong one is Mg's.", "Other dopants weren't checked, nor the effects of vacancies or strain.", "VASP's r²SCAN+rVV10 differs by 6% on 23 energies (of 36 meV per formula unit on average).", "In undoped crystals, on 33 energies (of 47 meV per formula unit on average), the differences from the RPA are 6% for r²SCAN+rVV10, 33% for r²SCAN, 13% for PBEsol, 35% for LDA and 50% for HSE06.", "A doped cell's stress-free phases are searched twice, the second time harder. So a lower form may remain.", "Another quasi-random arrangement of the dopants changed 84 energies between phases by 24% on average, and 28 meV per formula unit at most."], "energy_over_the_polar_phase_meV_per_formula_unit": {"monoclinic (P2₁/c)": {"r²SCAN+rVV10": -35.0, "r²SCAN": -52.0, "PBEsol": -53.7, "LDA": -40.4, "HSE06": -65.6, "methods_agree_on_the_sign": "yes"}, "antipolar orthorhombic (Pbca)": {"r²SCAN+rVV10": -9.2, "r²SCAN": -5.7, "PBEsol": -8.2, "LDA": -10.3, "HSE06": -3.4, "methods_agree_on_the_sign": "yes"}, "tetragonal (P4₂/nmc)": {"r²SCAN+rVV10": 38.1, "r²SCAN": 40.7, "PBEsol": 34.8, "LDA": 18.8, "HSE06": 42.1, "methods_agree_on_the_sign": "yes"}}, "lowest_of_these": {"r²SCAN+rVV10": "monoclinic", "r²SCAN": "monoclinic", "PBEsol": "monoclinic", "LDA": "monoclinic", "HSE06": "monoclinic"}, "changes": {"from": "ZrO2, stress-free", "the monoclinic (P2₁/c) phase's energy over the polar phase's, in meV per formula unit": {"r²SCAN+rVV10": -0.8, "r²SCAN": -1.6, "PBEsol": -1.0, "LDA": -0.9, "HSE06": -2.9, "methods_agree_on_the_sign": "too close to tell"}, "the antipolar orthorhombic (Pbca) phase's energy over the polar phase's, in meV per formula unit": {"r²SCAN+rVV10": 4.6, "r²SCAN": 4.3, "PBEsol": 3.0, "LDA": 2.9, "HSE06": 4.0, "methods_agree_on_the_sign": "yes"}, "the tetragonal (P4₂/nmc) phase's energy over the polar phase's, in meV per formula unit": {"r²SCAN+rVV10": 11.3, "r²SCAN": 10.3, "PBEsol": 8.8, "LDA": 8.7, "HSE06": 10.4, "methods_agree_on_the_sign": "yes"}, "the polar phase's gap, in eV": {"r²SCAN+rVV10": -0.84, "r²SCAN": -0.8, "PBEsol": -0.68, "LDA": -0.74, "HSE06": -1.06, "methods_agree_on_the_sign": "yes"}, "the polar phase's last filled and first empty levels, in eV": {"HSE06": [1.07, 0.01]}}, "phases": {"polar orthorhombic (Pca2₁)": {"search": "PET-MAD relaxed 51 starts, of which 51 kept this phase, and r²SCAN+rVV10 refined 2.", "r²SCAN+rVV10": {"a_b_c_A": [5.283, 5.068, 5.088], "volume_per_cation_site_A3": 34.05, "by_element": {"Te": {"coordination": 4.6, "bond_A": 2.064, "bader_charge_e": 2.48}, "Zr": {"coordination": 6.8, "bond_A": 2.148, "bader_charge_e": 2.69}, "O": {"coordination": 3.4, "bond_A": 2.145, "bader_charge_e": -1.34}}, "mean_anion_shifts_from_fluorite_A": {"tetragonal_along_a": 0.359, "polar_along_c": 0.284, "antipolar_along_c": 0.289}, "rms_shift_from_the_pure_phase_A": 0.06}, "r²SCAN": {"a_b_c_A": [5.298, 5.08, 5.103]}, "PBEsol": {"a_b_c_A": [5.267, 5.058, 5.076]}, "LDA": {"a_b_c_A": [5.224, 5.024, 5.036]}, "gap_eV": {"r²SCAN+rVV10": 3.56, "r²SCAN": 3.6, "PBEsol": 3.19, "LDA": 3.16, "HSE06": 4.46}}, "monoclinic (P2₁/c)": {"search": "PET-MAD relaxed 51 starts, of which 51 kept this phase, and r²SCAN+rVV10 refined 2.", "r²SCAN+rVV10": {"a_b_c_A": [5.311, 5.141, 5.232], "angles_deg": [90.0, 90.0, 99.1], "volume_per_cation_site_A3": 35.26, "by_element": {"Te": {"coordination": 4.1, "bond_A": 2.032, "bader_charge_e": 2.5}, "Zr": {"coordination": 6.7, "bond_A": 2.143, "bader_charge_e": 2.68}, "O": {"coordination": 3.4, "bond_A": 2.142, "bader_charge_e": -1.34}}}, "r²SCAN": {"a_b_c_A": [5.346, 5.164, 5.227], "angles_deg": [90.0, 90.0, 99.3]}, "PBEsol": {"a_b_c_A": [5.311, 5.138, 5.213], "angles_deg": [90.0, 90.0, 99.5]}, "LDA": {"a_b_c_A": [5.258, 5.097, 5.182], "angles_deg": [90.0, 90.0, 99.5]}, "gap_eV": {"r²SCAN+rVV10": 3.38, "r²SCAN": 3.46, "PBEsol": 2.99, "LDA": 2.92, "HSE06": 4.27}, "last_filled_and_first_empty_levels'_shifts_from_the_polar_phase_eV": {"HSE06": [-0.07, -0.26]}}, "antipolar orthorhombic (Pbca)": {"search": "PET-MAD relaxed 51 starts, of which 51 kept this phase, and r²SCAN+rVV10 refined 2.", "r²SCAN+rVV10": {"a_b_c_A": [5.269, 5.042, 5.093], "volume_per_cation_site_A3": 33.82, "by_element": {"Te": {"coordination": 4.5, "bond_A": 2.074, "bader_charge_e": 2.48}, "Zr": {"coordination": 6.8, "bond_A": 2.151, "bader_charge_e": 2.69}, "O": {"coordination": 3.4, "bond_A": 2.147, "bader_charge_e": -1.34}}}, "r²SCAN": {"a_b_c_A": [5.278, 5.056, 5.108]}, "PBEsol": {"a_b_c_A": [5.255, 5.031, 5.081]}, "LDA": {"a_b_c_A": [5.218, 4.996, 5.04]}, "gap_eV": {"r²SCAN+rVV10": 3.35, "r²SCAN": 3.39, "PBEsol": 2.95, "LDA": 2.91, "HSE06": 4.25}, "last_filled_and_first_empty_levels'_shifts_from_the_polar_phase_eV": {"HSE06": [0.03, -0.18]}}, "tetragonal (P4₂/nmc)": {"search": "PET-MAD relaxed 51 starts, of which 51 kept this phase, and r²SCAN+rVV10 refined 4.", "r²SCAN+rVV10": {"a_b_c_A": [5.213, 5.093, 5.093], "volume_per_cation_site_A3": 33.8, "by_element": {"Te": {"coordination": 4.8, "bond_A": 2.084, "bader_charge_e": 2.51}, "Zr": {"coordination": 6.6, "bond_A": 2.154, "bader_charge_e": 2.7}, "O": {"coordination": 3.3, "bond_A": 2.152, "bader_charge_e": -1.34}}, "rms_shift_from_the_pure_phase_A": 0.08, "share_of_Hf_and_Zr_with_eight_bonds_of_those_that_vacancies_allow": 1}, "r²SCAN": {"a_b_c_A": [5.241, 5.105, 5.105]}, "PBEsol": {"a_b_c_A": [5.185, 5.078, 5.078]}, "LDA": {"a_b_c_A": [5.116, 5.039, 5.039]}, "gap_eV": {"r²SCAN+rVV10": 3.58, "r²SCAN": 3.64, "PBEsol": 3.12, "LDA": 3.03, "HSE06": 4.48}, "last_filled_and_first_empty_levels'_shifts_from_the_polar_phase_eV": {"HSE06": [0.01, 0.03]}}, "non-polar orthorhombic (Pbcn)": {"search": "PET-MAD relaxed 51 starts, of which 51 kept this phase, and r²SCAN+rVV10 refined 2.", "not_found": "In r²SCAN+rVV10 it relaxed to a structure nearer to the polar phase. It ended 0.06 Å rms from the pure polar phase, with 0 atoms over 0.7 Å from its sites, and 2% of the way to another variant of it. That end lies at +0.0 meV per formula unit from the polar phase."}}, "r²SCAN+rVV10_structure_of_the_polar_phase": {"cell_A": [[10.566, 0.0, 0.0], [0.0, 10.136, 0.0], [0.0, 0.0, 10.176]], "fractional_positions": {"Te": "0.0223 0.9919 0.0076", "Zr": "0.0148 0.0101 0.4986; 0.9834 0.2409 0.2471; 0.9841 0.2410 0.7520; 0.0159 0.5098 0.9994; 0.0143 0.5066 0.5018; 0.9806 0.7354 0.2525; 0.9861 0.7410 0.7481; 0.2392 0.0115 0.2515; 0.2351 0.0152 0.7474; 0.2659 0.2426 0.9970; 0.2653 0.2435 0.4990; 0.2333 0.5078 0.2502; 0.2346 0.5087 0.7504; 0.2679 0.7374 0.0010; 0.2646 0.7426 0.5004; 0.5151 0.0090 0.9994; 0.5162 0.0094 0.5001; 0.4849 0.2429 0.2491; 0.4850 0.2424 0.7494; 0.5158 0.5088 0.9984; 0.5148 0.5094 0.5005; 0.4837 0.7422 0.2508; 0.4838 0.7433 0.7495; 0.7337 0.0095 0.2490; 0.7340 0.0116 0.7489; 0.7637 0.2420 0.9995; 0.7666 0.2425 0.4989; 0.7331 0.5075 0.2504; 0.7350 0.5096 0.7491; 0.7623 0.7406 0.0016; 0.7650 0.7434 0.5014", "O": "0.1371 0.1432 0.1256; 0.1158 0.1438 0.3726; 0.1336 0.1429 0.6193; 0.1314 0.1623 0.8638; 0.0658 0.4103 0.1808; 0.1833 0.4109 0.4316; 0.0665 0.4115 0.6823; 0.1868 0.4175 0.9354; 0.1328 0.6458 0.1269; 0.1134 0.6426 0.3769; 0.1339 0.6451 0.6259; 0.1179 0.6469 0.8751; 0.0650 0.9086 0.1766; 0.1821 0.9092 0.4275; 0.0660 0.9122 0.6845; 0.1855 0.9132 0.9359; 0.3848 0.1071 0.1253; 0.3665 0.1073 0.3756; 0.3837 0.1077 0.6247; 0.3690 0.1039 0.8753; 0.3164 0.3407 0.1828; 0.4339 0.3413 0.4305; 0.3161 0.3411 0.6799; 0.4335 0.3409 0.9295; 0.3833 0.6066 0.1250; 0.3642 0.6076 0.3755; 0.3838 0.6078 0.6254; 0.3675 0.6060 0.8748; 0.3155 0.8410 0.1806; 0.4326 0.8421 0.4304; 0.3155 0.8421 0.6811; 0.4332 0.8392 0.9314; 0.6318 0.1448 0.1249; 0.6159 0.1443 0.3748; 0.6339 0.1466 0.6248; 0.6119 0.1437 0.8755; 0.5660 0.4104 0.1787; 0.6825 0.4103 0.4298; 0.5659 0.4117 0.6807; 0.6831 0.4110 0.9286; 0.6329 0.6438 0.1260; 0.6146 0.6451 0.3762; 0.6343 0.6453 0.6259; 0.6155 0.6456 0.8758; 0.5661 0.9096 0.1811; 0.6838 0.9113 0.4329; 0.5652 0.9116 0.6806; 0.6868 0.9114 0.9320; 0.8776 0.1058 0.1278; 0.8664 0.1057 0.3753; 0.8844 0.1070 0.6230; 0.8538 0.1213 0.8653; 0.8156 0.3406 0.1815; 0.9341 0.3403 0.4279; 0.8181 0.3454 0.6749; 0.9348 0.3424 0.9321; 0.8823 0.6038 0.1267; 0.8641 0.6062 0.3763; 0.8847 0.6085 0.6250; 0.8656 0.6077 0.8750; 0.8156 0.8384 0.1836; 0.9337 0.8396 0.4311; 0.8174 0.8413 0.6839; 0.9394 0.8287 0.9425"}}, "run_times": ["one phase's search with PET-MAD, and its r²SCAN+rVV10 relaxations in our DFT code, 10 runs (96 atoms): 183 to 725 s each on 8 vCPUs (AMD EPYC, Intel Xeon).", "tighter r²SCAN+rVV10 relaxations of the phases in our DFT code, 4 runs (96 atoms): 53 to 183 s each on 8 vCPUs (AMD EPYC, Intel Xeon).", "r²SCAN+rVV10 single points in our DFT code, with a search for lower electronic states and Bader charges (96 atoms): 1,083 s on 8 vCPUs (AMD EPYC).", "the phases, bands and saddle relaxed again in r²SCAN, in our DFT code, with steps from PET-MAD (96 atoms): 1,235 s on 8 vCPUs (AMD EPYC).", "tighter r²SCAN relaxations of the phases in our DFT code (96 atoms): 343 s on 8 vCPUs (AMD EPYC 9755).", "r²SCAN single points in our DFT code, with a search for lower electronic states (96 atoms): 802 s on 8 vCPUs (AMD EPYC 9755).", "the phases, bands and saddle relaxed again in PBEsol, in our DFT code, with steps from PET-MAD (96 atoms): 1,034 s on 8 vCPUs (AMD EPYC).", "tighter PBEsol relaxations of the phases in our DFT code (96 atoms): 219 s on 8 vCPUs (AMD EPYC 9755).", "PBEsol single points in our DFT code, with a search for lower electronic states (96 atoms): 201 s on 8 vCPUs (AMD EPYC 9755).", "the phases, bands and saddle relaxed again in LDA, in our DFT code, with steps from PET-MAD (96 atoms): 1,388 s on 8 vCPUs (AMD EPYC).", "tighter LDA relaxations of the phases in our DFT code (96 atoms): 173 s on 8 vCPUs (AMD EPYC 9755).", "LDA single points in our DFT code, with a search for lower electronic states (96 atoms): 197 s on 8 vCPUs (AMD EPYC 9755).", "HSE06 single points in our DFT code, with a search for lower electronic states, 2 runs (96 atoms): 55 to 61 s each on one H100.", "r²SCAN+rVV10 single points in our DFT code, with a search for lower electronic states (96 atoms): 186 s on 16 vCPUs (Intel Xeon)."]}